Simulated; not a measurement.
{"formula": "C8H5CoKO5", "space_group": "C2/c", "property": "orbital make-up of the electronic states", "method": {"name": "r²SCAN+rVV10, with Löwdin's projections of the states", "program": "our DFT code", "known_error": "In our tests on 61 crystals, our DFT code and VASP agreed within 0.05 eV on a centre and 1 point on a share nine times in ten, but another choice of orbitals often changes a share by 10 to 60% of itself, and typically moves a centre by 0.1 eV, or by 0.3 for an early metal's d and 0.7 for a metal's p."}, "notes": ["Our DFT code projects the states on free atoms' orbitals, made orthogonal by Löwdin's method, and our own script averages over energy, so counts and shares are approximate.", "A shell's centre is the mean energy of the middle 80% of its filled states, over all its element's atoms, and its marks are the means around their 10% and 90% points. Its count includes its share of the bonds, so a formally empty shell has one too.", "Energies are from the valence-band top, and states are counted down to −12 eV, or −17 for K 3p. A shell may have gaps between its marks, so its centre is a mean and needn't be a level. Weight in a distant band can pull a mark far out, and the centre too.", "The shares of the highest filled and the lowest empty state are means over any states that are degenerate with them. Those within 0.3 eV can differ, since a flatter band nearby can outweigh that state.", "The rest of the states lies in shells that aren't named, such as most elements' outer s, or in no orbital, as between the atoms. Most metals' empty p shells aren't projected on, so their neighbours' counts and shares take in part of that weight.", "The remaining notes are on the crystal's structure and ground state.", "Without a U, the gap in r²SCAN+rVV10 of a compound with moments on an open d shell can be several times too narrow.", "r²SCAN+rVV10 can choose the wrong magnetic order, or give one to a crystal that really has none."], "caution": "Some of these results are doubtful; see the notes after them.", "values": {"filled_shells": {"K 3p": {"electrons_per_atom": 6.0, "centre_eV": -13.92, "lower_mark_eV": -14.0, "upper_mark_eV": -13.8}, "Co 3d": {"electrons_per_atom": 7.2, "centre_eV": -2.05, "lower_mark_eV": -5.3, "upper_mark_eV": -0.2}, "H 1s": {"electrons_per_atom": 0.6, "centre_eV": -7.35, "lower_mark_eV": -10.3, "upper_mark_eV": -5.2}, "C 2p": {"electrons_per_atom": 2.4, "centre_eV": -6.45, "lower_mark_eV": -9.8, "upper_mark_eV": -3.0}, "O 2p": {"electrons_per_atom": 4.8, "centre_eV": -5.23, "lower_mark_eV": -8.7, "upper_mark_eV": -2.7}}, "shares_within_0.3_eV_of_the_valence_band_top_percent": {"Co 3d": 89, "O 2p": 8, "H 1s": 1, "C 2p": 1, "the rest": 2}, "shares_within_0.3_eV_of_the_conduction_band_bottom_percent": {"C 2p": 47, "Co 3d": 37, "O 2p": 11, "the rest": 4}, "shares_of_the_highest_filled_state_percent": {"Co 3d": 80, "O 2p": 15, "C 2p": 1, "H 1s": 1, "the rest": 3}, "shares_of_the_lowest_empty_state_percent": {"Co 3d": 47, "C 2p": 39, "O 2p": 10, "the rest": 4}}, "structure": {"cell": {"a": 20.344, "b": 6.419, "c": 13.196, "beta": 95.32}, "sites": [["K", "8f", 0.0633, 0.5064, 0.387], ["Co", "4a", 0, 0, 0], ["Co", "4e", 0, 0.0763, 0.25], ["H", "8f", 0.0877, 0.015, 0.3817], ["H", "8f", 0.1813, 0.0761, 0.9124], ["H", "8f", 0.1879, 0.2911, 0.3548], ["H", "8f", 0.2034, 0.0604, 0.6795], ["H", "8f", 0.219, 0.2024, 0.0762], ["C", "8f", 0.0848, 0.2456, 0.6535], ["C", "8f", 0.0962, 0.3062, 0.1201], ["C", "8f", 0.1509, 0.3443, 0.6461], ["C", "8f", 0.1554, 0.4455, 0.1194], ["C", "8f", 0.2075, 0.2214, 0.6564], ["C", "8f", 0.2159, 0.3647, 0.0976], ["C", "8f", 0.228, 0.0105, 0.8948], ["C", "8f", 0.232, 0.1954, 0.3638], ["O", "8f", 0.0419, 0.2742, 0.579], ["O", "8f", 0.0481, 0.0947, 0.3869], ["O", "8f", 0.0634, 0.3196, 0.1969], ["O", "8f", 0.0771, 0.1363, 0.7305], ["O", "8f", 0.0843, 0.1871, 0.0448]], "relaxed_in": "r²SCAN+rVV10", "starting_structure": "a measured one from the Crystallography Open Database"}, "ground_state": {"method": "r²SCAN+rVV10", "program": "our DFT code", "energy_above_hull_meV_per_atom": 154, "magnetic_order": "ferrimagnetic"}, "notes_on_the_results": {"notes": ["What a shell has below the lowest energy that is counted, as in the 2s bands of N, O and F, is left out, so its count can be short. That limit may run through a band here, so the marks and centres of H 1s may depend on it.", "The highest energy at which K 3p holds most of the states is −13.79 eV, and the next band begins 0.55 eV above that.", "The remaining notes are on the crystal's structure and ground state.", "Its opposed Co moments are equal, as in an antiferromagnet, and it counts as ferrimagnetic only because no symmetry relates their sites."]}, "run_times": {"this_property": ["Our DFT code, r²SCAN+rVV10 single point with density of states (80 atoms, 48 k-points, 405-point k-mesh for the density of states, spin-polarised): 12 min on 16 vCPUs (AMD EPYC)."]}}